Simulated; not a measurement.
{"formula": "Sc6GeP2Se3", "space_group": "C2/m", "property": "orbital make-up of the electronic states", "method": {"name": "r²SCAN, with Löwdin's projections of the states", "program": "our DFT code", "known_error": "In our tests on 61 crystals, our DFT code and VASP agreed within 0.05 eV on a centre and 1 point on a share nine times in ten, but another choice of orbitals often changes a share by 10 to 60% of itself, and typically moves a centre by 0.1 eV, or by 0.3 for an early metal's d and 0.7 for a metal's p."}, "notes": ["Our DFT code projects the states on free atoms' orbitals, made orthogonal by Löwdin's method, and our own script averages over energy, so counts and shares are approximate.", "A shell's centre is the mean energy of the middle 80% of its filled states, over all its element's atoms, and its marks are the means around their 10% and 90% points. Its count includes its share of the bonds, so a formally empty shell has one too.", "Energies are from the Fermi level, and states are counted down to −17 eV. A shell may have gaps between its marks, so its centre is a mean and needn't be a level. Weight in a distant band can pull a mark far out, and the centre too.", "Densities of states are of both spins, and are converged to about 5%, except beside narrow peaks and in dips. Those at the Fermi level are averaged over about 0.1 eV, so beside a steep edge they take in its tail.", "The rest of the states lies in shells that aren't named, such as most elements' outer s, or in no orbital, as between the atoms. Most metals' empty p shells aren't projected on, so their neighbours' counts and shares take in part of that weight.", "The d shell of Sc is wide enough to take in part of the neighbours' states, so its weight in the filled states and at the Fermi level can be too high.", "These states are calculated without spin–orbit coupling, which would split Se 4p."], "structure": {"cell": {"a": 16.784, "b": 3.82, "c": 7.72, "beta": 104.01}, "sites": [["Sc", "4i", 0.1635, 0, 0.0969], ["Sc", "4i", 0.1723, 0, 0.571], ["Sc", "4i", 0.4955, 0, 0.7568], ["Ge", "2a", 0, 0, 0], ["P", "4i", 0.3329, 0, 0.6655], ["Se", "2c", 0, 0, 0.5], ["Se", "4i", 0.3329, 0, 0.1676]], "relaxed_in": "r²SCAN", "starting_structure": "a calculated one from the Alexandria database"}, "values": {"filled_shells": {"Sc 3d": {"electrons_per_atom": 1.8, "centre_eV": -3.13, "lower_mark_eV": null, "upper_mark_eV": -0.5}, "Ge 4s": {"electrons_per_atom": 1.4, "centre_eV": -8.71, "lower_mark_eV": -9.0, "upper_mark_eV": -7.0}, "Ge 4p": {"electrons_per_atom": 3.4, "centre_eV": -2.13, "lower_mark_eV": -4.5, "upper_mark_eV": -1.2}, "P 3p": {"electrons_per_atom": 4.1, "centre_eV": -3.51, "lower_mark_eV": -5.2, "upper_mark_eV": -2.5}, "Se 4p": {"electrons_per_atom": 4.8, "centre_eV": -4.63, "lower_mark_eV": -5.9, "upper_mark_eV": -3.2}}, "states_at_the_fermi_level_per_eV_per_atom": 0.34, "mean_states_per_eV_per_atom_in_ranges_from_the_fermi_level": {"−1.5 to 0 eV": 0.18, "−0.3 to 0 eV": 0.28, "0 to 0.3 eV": 0.37, "0 to 1.5 eV": 0.67}, "shares_at_the_fermi_level_percent": {"Sc 3d": 84, "Se 4p": 5, "Ge 4p": 3, "P 3p": 3, "the rest": 6}, "states_at_the_fermi_level_per_eV_per_atom_of_its_element": {"Sc 3d": 0.57, "Ge 4s": 0.003, "Ge 4p": 0.11, "P 3p": 0.051, "Se 4p": 0.064}}, "ground_state": {"method": "r²SCAN", "program": "our DFT code", "energy_above_hull_meV_per_atom": 5, "magnetic_order": "none"}, "notes_on_the_results": {"notes": ["Part of Sc 3d lies far down, among the s bands, which pull its lower mark down to −7.9 eV, so that isn't given as a value.", "Within 1.5 eV of the Fermi level the density of states, per eV and atom and averaged over about 0.1 eV, is highest (1.35) at the upper end of that range. Within 1.5 eV of the Fermi level it is lowest (0.11) at −0.80 eV."]}, "run_times": {"this_property": ["Our DFT code, r²SCAN single point with density of states (12 atoms, 500 k-points, 2,916-point k-mesh for the density of states): 97 s on 16 vCPUs (AMD EPYC)."]}}